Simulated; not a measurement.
{"material": "amorphous Lu₀.₇Hf₀.₃O₁.₆₅ on Si", "family": "amorphous insulators on silicon, germanium and other cubic channels", "design": {"channel": "Si", "host": "Lu", "guest": "Hf", "share": 0.3, "nitrogen": 0}, "what": "one cell of amorphous Lu₀.₇Hf₀.₃O₁.₆₅", "formula": "Hf11Lu26O61", "method": "Quenched from the melt with the learned potential PET-MAD, which also gave the vibrations, and relaxed with its cell in r²SCAN (our DFT code). The gap with vibrations is from one snapshot, so its difference from the gap at rest is noisy. A gap is at Γ. It passes over one filled level for every 20 anions, and up to as many empty ones that are spread over fewer than ten atoms. The optical permittivity is from r²SCAN in VASP.", "check_against_measurements": {"summary": "This method failed its check, against internal photoemission from one group on 12 channels and photoemission from seven groups on silicon. Between channels, a change in the insulator's conduction edge over the channel's valence edge was 0.68 eV off (root mean square), where 0.5 was allowed and predicting no change gives 0.70. A change of insulator was 0.69 eV off for electrons, against 0.64, and 0.87 for holes, against 0.92. Without silica, both were about twice as far off as predicting no change. Against internal photoemission, the conduction edges of insulators other than silica lay 0.5 eV too low on silicon, on average, and 0.5 eV too high on germanium. Barriers for holes were 0.7 eV too high on average, and Al₂O₃'s and HfO₂'s on silicon 0.9 to 2.3 eV too high. Nine of the alloy channels weren't compared, SiGe among them. The channel's gap, which the barrier for electrons subtracts, is unchecked, as are the density, the permittivity and the bonds.", "properties": {}}, "caveats": ["By our own rule, a cell is partly crystallised if its cations' strongest Bragg peak is over half a perfect crystal's. Glassy ones have 0.15 to 0.4 of it, and some lie between.", "The hybrid's gaps of these glasses can miss those of real films by about 2 eV either way. Silica's is 9.9 eV against a measured 8.9 (Afanas'ev and Stesmans, 2000)."], "quench_ps": 14.4, "partly_crystallised": false, "density_g_cm3": 9.076, "optical_permittivity_zz": 3.725, "gap_ev": {"r2scan": 4.152, "hse06": 5.349, "dielectric_dependent_pbe0": 6.264, "dielectric_dependent_pbe0_with_vibrations": 5.856}, "cations": {"Hf": {"anions_around": 6.0, "median_bond_angstrom": 2.098}, "Lu": {"anions_around": 6.231, "median_bond_angstrom": 2.236}}, "largest_force_left_ev_angstrom": 0.029, "structure_from_learned_potential": {"lattice_angstrom": [[11.108, 0.0, 0.0], [0.0, 11.108, 0.0], [0.0, 0.0, 11.108]], "sites_fractional": [["O", 0.9552, 0.243, 0.4126], ["Hf", 0.3033, 0.0862, 0.4087], ["Lu", 0.2968, 0.5968, 0.2052], ["Lu", 0.6046, 0.9508, 0.8603], ["O", 0.8024, 0.687, 0.6094], ["O", 0.3252, 0.8866, 0.7814], ["Lu", 0.8422, 0.4548, 0.8562], ["Hf", 0.73, 0.2338, 0.0311], ["Hf", 0.2917, 0.3417, 0.0362], ["Lu", 0.6908, 0.0728, 0.3263], ["O", 0.4147, 0.4533, 0.1264], ["O", 0.4958, 0.3016, 0.6275], ["Lu", 0.1077, 0.5545, 0.6952], ["Lu", 0.134, 0.862, 0.2114], ["O", 0.8538, 0.9449, 0.6105], ["O", 0.5057, 0.5617, 0.6548], ["O", 0.7, 0.6713, 0.1426], ["O", 0.2228, 0.621, 0.8475], ["Lu", 0.1259, 0.3723, 0.3995], ["O", 0.7642, 0.3943, 0.6944], ["Lu", 0.1563, 0.9729, 0.7723], ["Hf", 0.4424, 0.8363, 0.3132], ["O", 0.9694, 0.466, 0.285], ["O", 0.3337, 0.9133, 0.4588], ["O", 0.9555, 0.1737, 0.6561], ["Lu", 0.9056, 0.3436, 0.5854], ["O", 0.7671, 0.7484, 0.3733], ["O", 0.382, 0.2183, 0.1238], ["O", 0.3495, 0.3528, 0.8707], ["Lu", 0.9154, 0.6359, 0.4564], ["O", 0.1237, 0.9513, 0.5878], ["O", 0.7719, 0.4928, 0.4463], ["Lu", 0.7848, 0.8253, 0.1981], ["O", 0.3466, 0.9812, 0.2409], ["O", 0.4731, 0.6803, 0.2244], ["O", 0.2954, 0.7259, 0.5924], ["Lu", 0.6233, 0.4396, 0.5778], ["O", 0.4733, 0.6322, 0.9314], ["O", 0.2723, 0.459, 0.6389], ["O", 0.0124, 0.3889, 0.7561], ["Lu", 0.801, 0.3544, 0.3186], ["Lu", 0.3116, 0.2657, 0.665], ["O", 0.6844, 0.3989, 0.9722], ["O", 0.5167, 0.7494, 0.4607], ["O", 0.4695, 0.9131, 0.9898], ["Hf", 0.0212, 0.3987, 0.1271], ["O", 0.9965, 0.0556, 0.859], ["O", 0.1235, 0.0329, 0.35], ["Hf", 0.4091, 0.8726, 0.6237], ["O", 0.9533, 0.6161, 0.8129], ["O", 0.884, 0.2596, 0.1551], ["Lu", 0.8233, 0.078, 0.7532], ["O", 0.516, 0.4721, 0.4118], ["O", 0.114, 0.2873, 0.9936], ["O", 0.6334, 0.2001, 0.1927], ["O", 0.2658, 0.7525, 0.3256], ["O", 0.6392, 0.0884, 0.7161], ["O", 0.1958, 0.1605, 0.7764], ["Lu", 0.3787, 0.57, 0.5064], ["O", 0.3923, 0.0722, 0.6017], ["O", 0.9625, 0.7926, 0.1006], ["O", 0.6546, 0.4394, 0.2222], ["O", 0.4582, 0.1733, 0.3821], ["O", 0.2202, 0.7449, 0.0815], ["Lu", 0.0661, 0.6565, 0.9733], ["Lu", 0.6905, 0.8257, 0.5423], ["Lu", 0.4942, 0.3321, 0.2664], ["Lu", 0.4877, 0.0571, 0.1149], ["O", 0.0336, 0.7795, 0.3632], ["Hf", 0.165, 0.8048, 0.4857], ["Lu", 0.5867, 0.5442, 0.0604], ["O", 0.124, 0.2683, 0.2319], ["Hf", 0.562, 0.1461, 0.5646], ["O", 0.2659, 0.4946, 0.3624], ["Hf", 0.0038, 0.1294, 0.2366], ["O", 0.5666, 0.8473, 0.6984], ["Hf", 0.9394, 0.9404, 0.9918], ["O", 0.8582, 0.2425, 0.8954], ["O", 0.0249, 0.4806, 0.5288], ["Lu", 0.6363, 0.6069, 0.326], ["O", 0.9366, 0.5068, 0.0192], ["O", 0.7994, 0.9064, 0.8594], ["O", 0.8759, 0.0276, 0.3333], ["O", 0.6949, 0.2368, 0.4578], ["O", 0.0494, 0.7132, 0.5958], ["O", 0.0555, 0.8336, 0.8716], ["Lu", 0.3874, 0.5248, 0.7968], ["O", 0.5937, 0.9269, 0.2359], ["O", 0.6169, 0.1156, 0.9649], ["O", 0.2225, 0.2273, 0.4934], ["Lu", 0.9136, 0.7829, 0.7265], ["Lu", 0.9789, 0.0543, 0.5025], ["Hf", 0.0438, 0.2326, 0.8399], ["O", 0.6094, 0.9906, 0.4767], ["O", 0.8107, 0.0036, 0.0975], ["O", 0.1765, 0.4908, 0.0924], ["O", 0.0648, 0.0183, 0.1084], ["Lu", 0.3489, 0.7733, 0.9406]]}, "structure_after_r2scan": {"lattice_angstrom": [[11.003, -0.061, 0.053], [-0.061, 10.98, -0.136], [0.053, -0.136, 11.342]], "sites_fractional": [["O", 0.9428, 0.2375, 0.4088], ["Hf", 0.2883, 0.0891, 0.369], ["Lu", 0.2969, 0.5938, 0.2051], ["Lu", 0.6057, 0.9432, 0.8676], ["O", 0.7999, 0.6848, 0.6086], ["O", 0.3312, 0.8837, 0.7754], ["Lu", 0.8402, 0.4488, 0.8576], ["Hf", 0.7337, 0.2351, 0.0362], ["Hf", 0.2998, 0.3413, 0.0261], ["Lu", 0.6628, 0.0866, 0.3494], ["O", 0.4198, 0.4559, 0.121], ["O", 0.4937, 0.3111, 0.6326], ["Lu", 0.1052, 0.5505, 0.6927], ["Lu", 0.1366, 0.856, 0.2099], ["O", 0.8486, 0.9414, 0.6135], ["O", 0.5018, 0.5721, 0.6444], ["O", 0.7021, 0.6868, 0.147], ["O", 0.2238, 0.6142, 0.8431], ["Lu", 0.1191, 0.365, 0.3954], ["O", 0.7574, 0.4015, 0.6955], ["Lu", 0.1636, 0.9734, 0.7657], ["Hf", 0.4384, 0.8364, 0.3152], ["O", 0.9722, 0.4648, 0.2839], ["O", 0.3319, 0.9397, 0.4556], ["O", 0.9528, 0.1714, 0.6532], ["Lu", 0.8938, 0.3369, 0.5831], ["O", 0.7711, 0.7517, 0.377], ["O", 0.3838, 0.2174, 0.1149], ["O", 0.3544, 0.3511, 0.8642], ["Lu", 0.9178, 0.6324, 0.4554], ["O", 0.1143, 0.9557, 0.588], ["O", 0.7696, 0.4939, 0.4411], ["Lu", 0.7936, 0.8395, 0.2111], ["O", 0.3304, 0.9662, 0.2254], ["O", 0.4741, 0.6807, 0.2262], ["O", 0.2973, 0.7392, 0.5799], ["Lu", 0.6231, 0.4468, 0.5723], ["O", 0.475, 0.6328, 0.9267], ["O", 0.2709, 0.4596, 0.6333], ["O", 0.0106, 0.3877, 0.7558], ["Lu", 0.7988, 0.3553, 0.3123], ["Lu", 0.3081, 0.2609, 0.6519], ["O", 0.685, 0.3994, 0.9775], ["O", 0.5151, 0.7589, 0.4579], ["O", 0.4649, 0.9096, 0.9912], ["Hf", 0.0278, 0.3923, 0.1286], ["O", 0.0048, 0.0552, 0.8609], ["O", 0.1054, 0.0226, 0.3434], ["Hf", 0.4193, 0.8863, 0.6175], ["O", 0.9491, 0.6151, 0.8159], ["O", 0.8856, 0.2625, 0.1498], ["Lu", 0.8344, 0.0712, 0.7615], ["O", 0.5141, 0.4738, 0.4091], ["O", 0.1217, 0.2818, 0.9925], ["O", 0.6505, 0.2154, 0.2068], ["O", 0.2658, 0.7512, 0.3303], ["O", 0.6485, 0.0983, 0.7498], ["O", 0.1945, 0.1648, 0.7684], ["Lu", 0.3722, 0.5717, 0.5028], ["O", 0.406, 0.0778, 0.6377], ["O", 0.966, 0.7893, 0.1], ["O", 0.6554, 0.4512, 0.2193], ["O", 0.4546, 0.162, 0.3464], ["O", 0.2226, 0.7363, 0.0809], ["Lu", 0.0676, 0.6484, 0.9729], ["Lu", 0.6942, 0.8274, 0.544], ["Lu", 0.4928, 0.3398, 0.2606], ["Lu", 0.4844, 0.052, 0.119], ["O", 0.0323, 0.7741, 0.3639], ["Hf", 0.1622, 0.8113, 0.4858], ["Lu", 0.5886, 0.5545, 0.0617], ["O", 0.1145, 0.2541, 0.2319], ["Hf", 0.5729, 0.1506, 0.6067], ["O", 0.2652, 0.4853, 0.3551], ["Hf", 0.9811, 0.114, 0.2254], ["O", 0.5723, 0.8514, 0.6992], ["Hf", 0.9553, 0.9347, 0.9905], ["O", 0.8589, 0.2409, 0.896], ["O", 0.0205, 0.4728, 0.5288], ["Lu", 0.637, 0.6142, 0.3254], ["O", 0.945, 0.4949, 0.0163], ["O", 0.8054, 0.9012, 0.868], ["O", 0.8506, 0.0201, 0.3359], ["O", 0.6933, 0.2407, 0.4838], ["O", 0.0499, 0.7117, 0.5949], ["O", 0.0676, 0.8307, 0.8715], ["Lu", 0.3927, 0.5215, 0.7889], ["O", 0.5893, 0.9334, 0.2448], ["O", 0.624, 0.1027, 0.9867], ["O", 0.2248, 0.2216, 0.4807], ["Lu", 0.9123, 0.7771, 0.7273], ["Lu", 0.9683, 0.0518, 0.4971], ["Hf", 0.0474, 0.2364, 0.8414], ["O", 0.5936, 0.9974, 0.5016], ["O", 0.8426, 0.023, 0.1051], ["O", 0.1828, 0.4864, 0.0889], ["O", 0.0787, 0.0124, 0.1066], ["Lu", 0.3423, 0.7704, 0.9327]]}, "run_times": ["r²SCAN and HSE06 on the channel's crystal in our DFT code (8 atoms): 26 s on 16 vCPUs (Intel Xeon).", "melt, quench and vibrations of the glass with PET-MAD, 6 runs (98 atoms): 1,496 to 2,487 s each on 4 vCPUs (AMD EPYC, Intel Xeon).", "r²SCAN relaxation of the glass in our DFT code, 6 runs (98 atoms): 164 to 827 s each on 16 vCPUs (AMD EPYC, Intel Xeon).", "levels of the glass in our DFT code, once with HSE06 and twice with dielectric-dependent PBE0, 6 runs (98 atoms): 479 to 1,295 s each on 16 vCPUs (AMD EPYC, Intel Xeon).", "melt and quench of the insulator on the channel with PET-MAD, 10 runs (210 atoms): 460 to 1,315 s each on 16 vCPUs (AMD EPYC, Intel Xeon).", "r²SCAN relaxation of the stack in our DFT code, 10 runs (210 atoms): 131 to 316 s each on 16 vCPUs (AMD EPYC, Intel Xeon)."]}